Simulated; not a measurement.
{"formula": "KSeO2Cl", "space_group": "P2_1/m", "property": "band gap", "method": {"name": "HSE06, without phonons or spin–orbit coupling, but for the values that name the coupling", "program": "dft", "known_error": "In our tests on 150 semiconductors to which it gave 1 to 4 eV, HSE06 missed the measured gap by 0.3 eV on average, and was up to about 1 eV too narrow in ionic ones."}, "notes": ["Coordinates of k are in the reciprocal axes of the conventional cell."], "values": {"band_gap_eV": 2.97, "gap_type": "direct", "valence_top_at": "zone-boundary point k = (0.5, 0, −0.5)", "conduction_bottom_at": "zone-boundary point k = (0.5, 0, −0.5)", "least_direct_gap_eV": 2.97, "band_gap_with_spin_orbit_eV": 2.96}, "structure": {"cell": {"a": 5.213, "b": 5.761, "c": 7.568, "beta": 99.89}, "sites": [["K", "2e", 0.1915, 0.25, 0.328], ["Se", "2e", 0.3117, 0.25, 0.7967], ["Cl", "2e", 0.8057, 0.25, 0.8932], ["O", "4f", 0.2805, 0.0216, 0.6661]], "relaxed_in": "r²SCAN", "starting_structure": "a calculated one from the Open Quantum Materials Database"}, "ground_state": {"method": "r²SCAN", "program": "dft", "energy_above_hull_meV_per_atom": 31, "band_gap_eV": 2.26, "magnetic_order": "none"}, "notes_on_the_results": {"notes": ["The gap with spin–orbit coupling is HSE06's, less the 0.01 eV that the coupling takes from the gap in r²SCAN on this structure."]}, "run_times": {"this_property": ["HSE06 single point with band energies (10 atoms, 40 k-points, bands at 5 k-points): 19 s on 16 vCPUs (Intel Xeon).", "r²SCAN+SOC single point with band energies (10 atoms, 40 k-points, with a search for the band edges over many further k-points): 11 s on 16 vCPUs (Intel Xeon).", "Together these used 8.0 vCPU-minutes.", "Of these, the runs added for a study of the band edges with spin–orbit coupling (methods run: r²SCAN+SOC) used 2.9 vCPU-minutes.", "A calculation may also rest on runs that weren't added for it."]}}